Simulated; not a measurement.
{"series": "Guests put into the same voids of amorphous Ir₄₅Ta₅₅, in which only the guest changes", "guest": "Bi", "host": "amorphous Ir₄₅Ta₅₅", "what": "One extra Bi atom, put in turn into each cell's roomiest void and the roomiest that lies 4.5 Å or more from that, and the lowest way that was found out of the place in which it comes to rest. That can be the site of a host atom, which it has pushed away. These are single hops, often uphill or with neighbours moving too, and not a path across the film.", "method": "Plane-wave PAW DFT in our DFT code, in neutral cells at the host's own lattice, with a Gaussian smearing of 0.1 eV and no vibrational terms. r²SCAN relaxed the atoms to about 0.025 eV/Å, and ran climbing-image elastic bands to 0.06, at the one k-point (¼, ¼, ¼) and without the program's default test that a top has only one unstable direction. Its energies are single points with a search for lower electronic states, on a shifted 2×2×2 mesh, with a smooth cutoff centred on 570 eV, and are extrapolated to no smearing. PBEsol and RPBE have the same structures, scaled to the host's volume in that functional, with no relaxation or search of their own, so a very low barrier can come out negative. They start from r²SCAN's state, or for a foreign guest from V to Ni afresh, with a moment on it.", "search": "The learned potential PET-MAD-S 1.6 let the guest fall, up to six times, to any lower state that it found within 2 Å or behind a barrier under 0.3 eV. It then pulled it in up to 16 directions until it rested in a well 2 Å or more away, and relaxed up to six of those paths. r²SCAN ran up to four of the lowest. From r²SCAN's start, another learned potential then made bands to up to 32 points around the guest, and r²SCAN ran up to three of the lowest. Where r²SCAN met a lower start, both searches proposed again from there, for up to six rounds in all. r²SCAN's lowest band from the last start that moves the guest 1.8 Å or more is given, with any that ends in a well preferred.", "definitions": "The solution energy is the cell's with the guest, less the host's and that of an atom of the guest's element. Where the host relaxed to a lower state once the guest was taken out, that state is the reference (host_settled_by_eV). The barrier is the path's top over its start, and the top over the element is the sum of those two. Any settling of the glass along the path counts in its top and end. An element's reference is its crystal, relaxed in each functional: rhombohedral Bi. A rate is (kT/h) exp(−barrier/kT), with that prefactor assumed, for a guest that is already at the start. It ignores the hop back, and so is no rate of diffusion. Neighbours lie within 0.45 Å of the sum of the two covalent radii. Charges and volumes are Bader's, and are null where the program warned of unstable basins at or beside the guest, and for Be, whose charges proved erratic. Moments are Hirshfeld's, and in a host that is otherwise no magnet a small one on the cell alone may be an artefact. atoms_near lists those within 3.6 Å of the guest, by their x, y and z from it in Å. band is at the one k-point, and gives each image's distance of the guest from its start in Å, and its energy in eV. Of the other bands, an unfinished one was usually stopped as too high, so its top is no saddle, and one to no well ends under 0.05 eV below its top. band's_warnings are the program's own codes. estimated_change_at_a_relaxed_volume_eV comes from the pressures and the bulk modulus, and isn't included in any value.", "lab_check": "This missed its check. In 16 scored cases in glasses of metals alone, the main method's mean barrier was on average 48% from the measured activation energy of diffusion (Hahn et al., 1987; Dörner and Mehrer, 1991; Sharma et al., 1994; Faupel et al., 2003; Rigoni et al., 2024), and too low in all, where our mark was 20%. So these single hops' barriers and rates shouldn't be taken for those of long-range diffusion. Changes between guests in one glass were off by a mean of 0.18 eV, or 65% of their measured size, and 8 of the 8 over 0.3 eV had the right sign. Ag's mean barrier in CuZr was 32% over a doubtful measurement that we had set aside beforehand. No solution energy was checked.", "known_errors": "Sites differ, so in nitrides and carbides a case's mean solution energy has a standard error of about 0.24 eV (34% of its typical size), and its mean barrier one of 0.23 eV (18%). In other hosts those are 0.16 eV (26%) and 0.18 eV (16%). A missed path leaves a barrier too high, and a missed site leaves a solution energy too high and usually its barrier too low. A settling of the glass that no run exposed counts as binding, and leaves a solution energy too low. The later rounds of the search lowered the first round's top by over 0.1 eV in 161 of 791 voids. In 5% of hops the motion across the top is chiefly the host's, so the barrier of the guest's own step may differ. In 15 cases, a search twice as hard from another seed moved 90 solution energies by a mean of 0.24 eV (31% of their mean size): 22 down and 14 up by over 0.1 eV, and at worst by 2.0. It moved 88 barriers by a mean of 0.29 eV (22% of their mean size): 22 down and 24 up by over 0.1 eV, and at worst by 2.5. It moved those 15 cases' mean barriers by a mean of 0.16 eV (12% of their mean size). Going from the one k-point to the mesh moved 1309 barriers of voids and vacancies by a mean of 0.05 eV (5% of their mean size), and a 3×3×3 mesh then moved 16 voids' barriers by a mean of 0.02 eV (1% of their mean size). VASP's r²SCAN, on the same structures, differed from 23 barriers by a mean of 0.005 eV (0.5% of their mean size). The test of a top's order left 13 voids' barriers unchanged, 12 of them in metallic glasses. Three more, in trial cells of nitrides, gave no comparison, as the repeat found a lower start. No larger cell was tried.", "the_host": {"cells": "3 periodic cells with no surface, chosen from four or five for a low energy and no strong Bragg peak, though so small a cell can be partly ordered or demixed. Learned potentials quenched them from the melt (NEP89, under 1 GPa, at about 40 and 100 K/ps; PET-MAD-S 1.6 at about 70 K/ps). The learned PET-MAD-S 1.6 annealed each briefly and kept whichever of 630 or more local disturbances, swaps of unlike atoms among them, lowered it, and r²SCAN relaxed it to about zero stress. Such a glass can still settle further, and a deposited film can be more porous, less pure or crystalline.", "atoms_in_a_cell": {"Ir": 45, "Ta": 55}, "in_r²SCAN_without_spin": {"density_g_cm3": 18.39, "one_cell's_rough_bulk_modulus_GPa": 260, "states_at_the_Fermi_level_per_eV_and_atom": 0.63, "mean_Bader_charges_e": {"Ir": -1.43, "Ta": 1.17}}}, "over_the_voids": {"solution_energy_eV": {"count": 6, "mean": {"r²SCAN": 2.37, "PBEsol": 1.99, "RPBE": 2.31}, "r²SCAN's_range": [1.73, 3.07], "r²SCAN's_standard_error": 0.2, "methods'_agreement_beyond_0.05_eV": {"on_each_member's_sign": {"agree": 6, "disagree": 0}, "on_each_pair's_order": {"agree": 14, "disagree": 0, "too_close_to_tell": 1}}}, "barrier_eV": {"count": 6, "mean": {"r²SCAN": 1.63, "PBEsol": 1.62, "RPBE": 1.56}, "r²SCAN's_range": [1.02, 2.75], "r²SCAN's_standard_error": 0.28, "methods'_agreement_beyond_0.05_eV": {"on_each_member's_sign": {"agree": 6, "disagree": 0}, "on_each_pair's_order": {"agree": 15, "disagree": 0}}}, "top_over_the_element_eV": {"count": 6, "mean": {"r²SCAN": 4.0, "PBEsol": 3.61, "RPBE": 3.87}, "r²SCAN's_range": [2.99, 5.24], "r²SCAN's_standard_error": 0.33, "methods'_agreement_beyond_0.05_eV": {"on_each_member's_sign": {"agree": 6, "disagree": 0}, "on_each_pair's_order": {"agree": 15, "disagree": 0}}}}, "voids": [{"cell": 1, "took_the_site_of_a_host_atom": "Ir", "solution_energy_eV": {"r²SCAN": 2.71, "PBEsol": 2.35, "RPBE": 2.66}, "barrier_eV": {"r²SCAN": 1.12, "PBEsol": 1.02, "RPBE": 1.08}, "top_over_the_element_eV": {"r²SCAN": 3.83, "PBEsol": 3.37, "RPBE": 3.74}, "end_over_start_eV": {"r²SCAN": 0.28, "PBEsol": 0.14, "RPBE": 0.28}, "log10_of_the_hop's_rate_per_s": {"100 °C": {"r²SCAN": -2.2, "PBEsol": -0.9, "RPBE": -1.7, "spread": 1.3}, "400 °C": {"r²SCAN": 4.8, "PBEsol": 5.5, "RPBE": 5.1, "spread": 0.7}}, "in_r²SCAN": {"start's_distance_from_the_void_Å": 1.3, "at_the_start": {"neighbours": {"Ir": {"count": 1, "shortest_Å": 2.65, "mean_Å": 2.65}, "Ta": {"count": 9, "shortest_Å": 2.74, "mean_Å": 3.01}}, "charge_e": -0.54, "volume_Å³": 22.5, "moment_μB": 0.0, "atoms_near": "Ir -0.32 1.99 -1.72; Ta 0.11 0.04 2.74; Ta -0.56 -1.88 -2.00; Ta 2.70 0.73 0.90; Ta -2.03 -2.11 0.58; Ta -2.53 0.02 -1.70; Ta 1.96 0.02 -2.39; Ta -1.03 2.80 0.81; Ta 0.74 -3.03 0.42; Ta -3.02 0.63 1.11; Ir 2.80 -1.76 -0.67"}, "host_atoms_displaced_over_1_Å_at_the_start": {"Ir": 1}, "rise_in_the_cell's_pressure_on_insertion_GPa": 3.43, "estimated_change_at_a_relaxed_volume_eV": {"solution_energy": -0.24, "barrier": 0.01}, "at_the_top": {"neighbours": {"Ir": {"count": 3, "shortest_Å": 2.69, "mean_Å": 2.86}, "Ta": {"count": 6, "shortest_Å": 2.71, "mean_Å": 2.88}}, "charge_e": -0.46, "volume_Å³": 22.1, "moment_μB": 0.0, "atoms_near": "Ir -1.54 1.69 -1.41; Ta -1.16 0.29 2.43; Ir 1.83 -1.85 -0.90; Ta 0.86 0.24 -2.66; Ta -0.36 -2.87 0.36; Ta 2.04 0.83 1.92; Ta 0.71 2.84 -0.19; Ta -1.61 -1.57 -1.96; Ir 1.17 -1.77 2.30"}, "moving_most_across_the_top": "Ta, 2.9 Å from the guest", "at_the_end": {"neighbours": {"Ir": {"count": 4, "shortest_Å": 2.66, "mean_Å": 2.86}, "Ta": {"count": 6, "shortest_Å": 2.8, "mean_Å": 2.94}}, "charge_e": -0.26, "volume_Å³": 21.2, "moment_μB": 0.0}, "jump_Å": 2.09, "neighbours_left_behind": 5, "other_atoms_that_moved_over_1_Å": ["Ta 2.0", "Ir 1.9"], "band": [[0.0, 0.0], [0.4, 0.31], [0.7, 0.8], [1.1, 1.08], [1.6, 0.82], [1.9, 0.55], [2.1, 0.24]], "other_bands'_tops_eV": ["1.08", "1.08", "4.65 (unfinished)"], "moved_with_spin": false, "rise_in_the_cell's_pressure_from_start_to_top_GPa": -0.08}}, {"cell": 1, "solution_energy_eV": {"r²SCAN": 3.07, "PBEsol": 2.68, "RPBE": 3.03}, "barrier_eV": {"r²SCAN": 1.41, "PBEsol": 1.55, "RPBE": 1.34}, "top_over_the_element_eV": {"r²SCAN": 4.47, "PBEsol": 4.23, "RPBE": 4.37}, "end_over_start_eV": {"r²SCAN": 0.33, "PBEsol": 0.6, "RPBE": 0.37}, "log10_of_the_hop's_rate_per_s": {"100 °C": {"r²SCAN": -6.1, "PBEsol": -8.1, "RPBE": -5.3, "spread": 2.8}, "400 °C": {"r²SCAN": 2.6, "PBEsol": 1.5, "RPBE": 3.1, "spread": 1.6}}, "in_r²SCAN": {"start's_distance_from_the_void_Å": 0.9, "at_the_start": {"neighbours": {"Ir": {"count": 5, "shortest_Å": 2.79, "mean_Å": 2.96}, "Ta": {"count": 7, "shortest_Å": 2.62, "mean_Å": 2.88}}, "charge_e": -0.37, "volume_Å³": 19.7, "moment_μB": 0.0, "atoms_near": "Ta 1.61 0.69 -1.94; Ta -2.42 -0.61 1.00; Ta 0.40 0.32 2.68; Ir 1.19 2.44 0.62; Ir 0.33 -1.97 -1.98; Ta 0.17 -2.66 0.92; Ta -1.76 0.04 -2.27; Ir -0.81 2.56 -1.24; Ir -1.39 2.08 1.65; Ta 2.87 0.53 0.79; Ir -2.09 -2.33 -0.95; Ta 2.71 -1.95 -0.80"}, "host_atoms_displaced_over_1_Å_at_the_start": {}, "rise_in_the_cell's_pressure_on_insertion_GPa": 3.17, "estimated_change_at_a_relaxed_volume_eV": {"solution_energy": -0.21, "barrier": -0.18}, "at_the_top": {"neighbours": {"Ir": {"count": 3, "shortest_Å": 2.61, "mean_Å": 2.71}, "Ta": {"count": 6, "shortest_Å": 2.65, "mean_Å": 3.01}}, "charge_e": -0.24, "volume_Å³": 21.4, "moment_μB": 0.0, "atoms_near": "Ir 0.97 2.05 -1.29; Ta -1.56 -1.71 1.29; Ir -0.40 1.46 2.18; Ta -0.92 -1.12 -2.32; Ta 2.37 -0.37 -1.52; Ir 2.20 1.54 0.94; Ta 1.30 -0.53 2.71; Ta -2.70 1.69 0.23; Ir 1.33 -2.78 -1.66; Ir -1.00 -3.37 -0.66; Ta 1.22 -3.22 1.06"}, "moving_most_across_the_top": "the guest", "at_the_end": {"neighbours": {"Ir": {"count": 4, "shortest_Å": 2.66, "mean_Å": 2.88}, "Ta": {"count": 7, "shortest_Å": 2.77, "mean_Å": 3.09}}, "charge_e": -0.29, "volume_Å³": 22.4, "moment_μB": 0.0}, "jump_Å": 2.47, "neighbours_left_behind": 6, "other_atoms_that_moved_over_1_Å": ["Ir 1.8"], "band": [[0.0, 0.0], [0.3, 0.23], [0.8, 1.01], [1.3, 1.35], [1.7, 1.15], [2.0, 0.72], [2.3, 0.38], [2.5, 0.27]], "other_bands'_tops_eV": ["1.35", "1.41", "1.64 (unfinished)", "1.67 (unfinished)", "2.48 (unfinished)"], "moved_with_spin": false, "rise_in_the_cell's_pressure_from_start_to_top_GPa": 1.19}}, {"cell": 2, "solution_energy_eV": {"r²SCAN": 1.94, "PBEsol": 1.65, "RPBE": 1.93}, "barrier_eV": {"r²SCAN": 2.2, "PBEsol": 2.26, "RPBE": 2.1}, "top_over_the_element_eV": {"r²SCAN": 4.14, "PBEsol": 3.91, "RPBE": 4.03}, "end_over_start_eV": {"r²SCAN": 2.03, "PBEsol": 2.16, "RPBE": 1.97}, "log10_of_the_hop's_rate_per_s": {"100 °C": {"r²SCAN": -16.9, "PBEsol": -17.6, "RPBE": -15.4, "spread": 2.2}, "400 °C": {"r²SCAN": -3.4, "PBEsol": -3.7, "RPBE": -2.5, "spread": 1.2}}, "in_r²SCAN": {"start's_distance_from_the_void_Å": 0.3, "at_the_start": {"neighbours": {"Ir": {"count": 5, "shortest_Å": 2.64, "mean_Å": 2.82}, "Ta": {"count": 6, "shortest_Å": 2.76, "mean_Å": 2.93}}, "charge_e": -0.14, "volume_Å³": 20.0, "moment_μB": 0.0, "atoms_near": "Ir 1.39 2.24 0.01; Ir 2.61 -0.34 0.69; Ta -0.63 -0.33 -2.67; Ta -2.34 0.41 1.45; Ir -1.83 -2.15 -0.16; Ta 1.05 -2.60 0.71; Ir -0.72 -1.58 2.37; Ir -2.70 0.44 -1.12; Ta 0.87 0.96 2.74; Ta 2.31 0.44 -1.95; Ta -1.02 2.72 -0.99"}, "host_atoms_displaced_over_1_Å_at_the_start": {"Ir": 1}, "rise_in_the_cell's_pressure_on_insertion_GPa": 3.49, "estimated_change_at_a_relaxed_volume_eV": {"solution_energy": -0.22, "barrier": -0.15}, "at_the_top": {"neighbours": {"Ir": {"count": 4, "shortest_Å": 2.6, "mean_Å": 2.84}, "Ta": {"count": 5, "shortest_Å": 2.64, "mean_Å": 2.87}}, "charge_e": -0.2, "volume_Å³": 20.8, "moment_μB": 0.0, "atoms_near": "Ir 2.10 0.11 -1.52; Ta -1.67 -2.00 0.42; Ir -0.65 0.65 2.50; Ta -0.33 0.97 -2.50; Ta 1.74 -1.33 1.67; Ta -0.22 2.81 0.64; Ir -2.55 1.40 0.25; Ir -1.86 -1.46 -2.13; Ta 2.88 1.62 0.61; Ir 1.49 2.99 -1.34"}, "moving_most_across_the_top": "the guest", "at_the_end": {"neighbours": {"Ir": {"count": 3, "shortest_Å": 2.64, "mean_Å": 2.79}, "Ta": {"count": 5, "shortest_Å": 2.69, "mean_Å": 2.81}}, "charge_e": -0.37, "volume_Å³": 21.7, "moment_μB": 0.0}, "jump_Å": 2.72, "neighbours_left_behind": 7, "other_atoms_that_moved_over_1_Å": [], "band": [[0.0, 0.0], [0.4, 0.6], [1.2, 1.87], [2.0, 2.11], [2.4, 2.16], [2.6, 2.06], [2.7, 2.02]], "other_bands'_tops_eV": ["2.16", "2.91 (unfinished)", "2.96 (unfinished)", "3.19 (unfinished)", "3.23 (unfinished)"], "proposed_paths_that_gave_no_band": 1, "moved_with_spin": false, "rise_in_the_cell's_pressure_from_start_to_top_GPa": 0.98}}, {"cell": 2, "took_the_site_of_a_host_atom": "Ta", "solution_energy_eV": {"r²SCAN": 2.49, "PBEsol": 1.99, "RPBE": 2.35}, "barrier_eV": {"r²SCAN": 2.75, "PBEsol": 2.7, "RPBE": 2.64}, "top_over_the_element_eV": {"r²SCAN": 5.24, "PBEsol": 4.68, "RPBE": 4.98}, "end_over_start_eV": {"r²SCAN": 2.63, "PBEsol": 2.66, "RPBE": 2.54}, "log10_of_the_hop's_rate_per_s": {"100 °C": {"r²SCAN": -24.2, "PBEsol": -23.5, "RPBE": -22.7, "spread": 1.5}, "400 °C": {"r²SCAN": -7.4, "PBEsol": -7.0, "RPBE": -6.6, "spread": 0.8}}, "in_r²SCAN": {"start's_distance_from_the_void_Å": 2.2, "at_the_start": {"neighbours": {"Ir": {"count": 6, "shortest_Å": 2.66, "mean_Å": 2.89}, "Ta": {"count": 5, "shortest_Å": 2.93, "mean_Å": 3.11}}, "charge_e": 0.17, "volume_Å³": 20.1, "moment_μB": 0.0, "atoms_near": "Ir -1.14 -2.21 -0.95; Ir -0.17 -0.11 2.69; Ir 0.37 1.54 -2.36; Ta -2.61 0.60 -1.18; Ta 2.31 -0.76 1.67; Ta 1.95 2.27 0.23; Ir -0.72 2.89 -0.36; Ir 1.85 -2.35 -0.42; Ir -2.62 -0.64 1.57; Ta 2.86 0.05 -1.42; Ta -2.03 2.11 1.85"}, "host_atoms_displaced_over_1_Å_at_the_start": {"Ta": 2}, "rise_in_the_cell's_pressure_on_insertion_GPa": 3.28, "estimated_change_at_a_relaxed_volume_eV": {"solution_energy": -0.19, "barrier": -0.14}, "at_the_top": {"neighbours": {"Ir": {"count": 4, "shortest_Å": 2.49, "mean_Å": 2.64}, "Ta": {"count": 4, "shortest_Å": 2.76, "mean_Å": 3.07}}, "charge_e": 0.1, "volume_Å³": 20.9, "moment_μB": 0.0, "atoms_near": "Ir -0.10 2.33 0.89; Ir -1.21 -1.16 -1.88; Ir 2.25 -1.06 -1.16; Ta 0.37 -2.71 0.32; Ir -2.53 0.82 0.94; Ta 2.62 0.89 0.74; Ta -0.75 -0.42 3.01; Ir -2.35 -2.53 0.43; Ta -2.29 1.95 -1.84"}, "moving_most_across_the_top": "the guest", "at_the_end": {"neighbours": {"Ir": {"count": 5, "shortest_Å": 2.57, "mean_Å": 2.81}, "Ta": {"count": 3, "shortest_Å": 2.77, "mean_Å": 2.82}}, "charge_e": 0.08, "volume_Å³": 20.5, "moment_μB": 0.0}, "jump_Å": 2.15, "neighbours_left_behind": 6, "other_atoms_that_moved_over_1_Å": ["Ir 1.7"], "band": [[0.0, 0.0], [0.1, 0.14], [0.3, 0.46], [0.6, 1.0], [0.7, 1.26], [0.8, 1.74], [1.1, 2.44], [1.6, 2.61], [1.9, 2.58], [2.1, 2.57], [2.1, 2.55]], "other_bands'_tops_eV": ["2.82 (unfinished)", "2.82 (unfinished)", "3.11 (unfinished)"], "moved_with_spin": false, "rise_in_the_cell's_pressure_from_start_to_top_GPa": 0.95}}, {"cell": 3, "took_the_site_of_a_host_atom": "Ta", "solution_energy_eV": {"r²SCAN": 1.73, "PBEsol": 1.34, "RPBE": 1.67}, "barrier_eV": {"r²SCAN": 1.26, "PBEsol": 1.26, "RPBE": 1.23}, "top_over_the_element_eV": {"r²SCAN": 2.99, "PBEsol": 2.6, "RPBE": 2.9}, "end_over_start_eV": {"r²SCAN": 0.41, "PBEsol": 0.47, "RPBE": 0.45}, "log10_of_the_hop's_rate_per_s": {"100 °C": {"r²SCAN": -4.1, "PBEsol": -4.2, "RPBE": -3.7, "spread": 0.5}, "400 °C": {"r²SCAN": 3.7, "PBEsol": 3.7, "RPBE": 3.9, "spread": 0.2}}, "in_r²SCAN": {"start's_distance_from_the_void_Å": 3.2, "at_the_start": {"neighbours": {"Ir": {"count": 5, "shortest_Å": 2.67, "mean_Å": 2.9}, "Ta": {"count": 6, "shortest_Å": 2.8, "mean_Å": 3.02}}, "charge_e": -0.03, "volume_Å³": 20.3, "moment_μB": 0.0, "atoms_near": "Ir 0.11 2.52 0.88; Ir -1.45 -1.72 1.57; Ta 1.77 -1.62 -1.45; Ta 2.52 1.26 0.10; Ta -2.38 0.88 1.35; Ir -1.38 0.88 -2.37; Ta -2.37 -1.35 -1.37; Ir 1.49 0.25 2.68; Ir -0.41 -2.99 -0.73; Ta 1.34 -2.61 1.32; Ta 1.41 0.74 -2.99"}, "host_atoms_displaced_over_1_Å_at_the_start": {"Ta": 1}, "rise_in_the_cell's_pressure_on_insertion_GPa": 3.36, "estimated_change_at_a_relaxed_volume_eV": {"solution_energy": -0.22, "barrier": -0.04}, "at_the_top": {"neighbours": {"Ir": {"count": 4, "shortest_Å": 2.63, "mean_Å": 2.79}, "Ta": {"count": 7, "shortest_Å": 2.8, "mean_Å": 3.07}}, "charge_e": -0.17, "volume_Å³": 21.0, "moment_μB": 0.0, "atoms_near": "Ir 1.69 -1.68 1.11; Ir -0.34 1.21 -2.32; Ir -2.13 1.72 0.08; Ta -2.53 -1.04 -0.58; Ta 2.40 1.01 1.23; Ta 2.48 -0.32 -1.62; Ta -1.17 -1.78 2.26; Ta 0.30 3.10 0.22; Ir 0.63 0.00 3.08; Ta 0.70 -2.34 -2.22; Ta -1.38 1.52 2.60"}, "moving_most_across_the_top": "Ir, 2.6 Å from the guest", "at_the_end": {"neighbours": {"Ir": {"count": 4, "shortest_Å": 2.64, "mean_Å": 2.85}, "Ta": {"count": 6, "shortest_Å": 2.88, "mean_Å": 2.97}}, "charge_e": -0.19, "volume_Å³": 21.4, "moment_μB": 0.0}, "jump_Å": 2.6, "neighbours_left_behind": 7, "other_atoms_that_moved_over_1_Å": ["Ir 2.7"], "band": [[0.0, 0.0], [0.6, 0.23], [1.2, 0.76], [1.8, 1.03], [2.5, 1.29], [2.7, 1.1], [2.8, 0.63], [2.8, 0.74], [2.8, 0.38], [2.6, 0.79], [2.6, 0.43]], "band's_warnings": ["neb_end_point"], "other_bands'_tops_eV": ["1.61", "1.74 (unfinished)", "3.32 (unfinished)", "3.42 (unfinished)", "4.08 (unfinished)"], "moved_with_spin": false, "rise_in_the_cell's_pressure_from_start_to_top_GPa": 0.28}}, {"cell": 3, "solution_energy_eV": {"r²SCAN": 2.31, "PBEsol": 1.94, "RPBE": 2.25}, "barrier_eV": {"r²SCAN": 1.02, "PBEsol": 0.91, "RPBE": 0.95}, "top_over_the_element_eV": {"r²SCAN": 3.33, "PBEsol": 2.84, "RPBE": 3.2}, "end_over_start_eV": {"r²SCAN": 0.38, "PBEsol": 0.11, "RPBE": 0.32}, "log10_of_the_hop's_rate_per_s": {"100 °C": {"r²SCAN": -0.9, "PBEsol": 0.6, "RPBE": 0.0, "spread": 1.5}, "400 °C": {"r²SCAN": 5.5, "PBEsol": 6.4, "RPBE": 6.0, "spread": 0.9}}, "in_r²SCAN": {"start's_distance_from_the_void_Å": 1.1, "at_the_start": {"neighbours": {"Ir": {"count": 5, "shortest_Å": 2.83, "mean_Å": 3.04}, "Ta": {"count": 6, "shortest_Å": 2.77, "mean_Å": 3.08}}, "charge_e": -0.01, "volume_Å³": 21.5, "moment_μB": 0.0, "atoms_near": "Ta -0.64 0.39 -2.67; Ta 1.40 -0.12 2.42; Ir -2.71 0.65 -0.47; Ir 1.43 -2.48 0.36; Ta -2.16 -0.14 2.05; Ir 2.47 1.69 0.58; Ta 1.37 2.32 -1.61; Ir -0.88 -2.42 -1.82; Ir 0.20 3.15 0.89; Ta 3.23 -0.53 -0.56; Ta -1.37 -3.11 0.77"}, "host_atoms_displaced_over_1_Å_at_the_start": {"Ir": 2}, "rise_in_the_cell's_pressure_on_insertion_GPa": 3.53, "estimated_change_at_a_relaxed_volume_eV": {"solution_energy": -0.24, "barrier": 0.03}, "at_the_top": {"neighbours": {"Ir": {"count": 4, "shortest_Å": 2.57, "mean_Å": 2.92}, "Ta": {"count": 5, "shortest_Å": 2.71, "mean_Å": 2.97}}, "charge_e": 0.01, "volume_Å³": 20.5, "moment_μB": 0.0, "atoms_near": "Ir -2.55 -0.03 -0.28; Ta 0.40 -0.34 2.66; Ta 2.75 -0.66 -0.29; Ta -1.05 0.18 -2.66; Ta 1.09 2.19 -1.52; Ir 0.87 -2.76 0.20; Ir 0.02 2.82 0.96; Ir -1.35 -2.34 -1.80; Ir 1.68 -0.21 -2.92; Ir 2.77 1.90 0.60; Ta -2.67 -0.53 2.27"}, "moving_most_across_the_top": "Ta, 2.9 Å from the guest", "at_the_end": {"neighbours": {"Ir": {"count": 5, "shortest_Å": 2.8, "mean_Å": 3.01}, "Ta": {"count": 6, "shortest_Å": 2.82, "mean_Å": 3.06}}, "charge_e": -0.01, "volume_Å³": 21.2, "moment_μB": 0.0}, "jump_Å": 3.1, "neighbours_left_behind": 6, "other_atoms_that_moved_over_1_Å": ["Ir 3.0", "Ir 1.9", "Ir 1.3", "Ta 1.1", "Ta 1.1", "Ta 1.1"], "band": [[0.0, 0.0], [0.4, 0.5], [0.5, 1.04], [1.0, 0.56], [1.3, 0.42], [1.6, 0.07], [1.5, 0.05], [1.9, 0.29], [2.5, 0.98], [3.0, 0.7], [3.1, 0.53]], "band's_warnings": ["neb_end_point"], "other_bands'_tops_eV": ["1.59 (unfinished)", "1.60 (unfinished)"], "moved_with_spin": false, "rise_in_the_cell's_pressure_from_start_to_top_GPa": -0.25}}], "run_times": ["a search for paths on the learned potential PET-MAD-S 1.6 (101 atoms): 3,597 s on 16 vCPUs (Intel Xeon).", "r²SCAN relaxations and elastic bands in our DFT code, for a guest in a void, 12 runs (101 atoms): 40 to 235 s each on one H100.", "searches for saddles and their ends with a learned potential, and not DFT, 6 runs (101 atoms): 14 to 86 s each on one shared H100.", "searches for lower electronic states, and single points in r²SCAN, PBEsol and RPBE, in our DFT code, 7 runs (100 to 101 atoms): 60 to 207 s each on one H100.", "a search for paths on the learned potential PET-MAD-S 1.6 (101 atoms): 1,483 s on 4 vCPUs (AMD EPYC).", "r²SCAN relaxation of an element's crystal in our DFT code (2 atoms): 37 s on 8 vCPUs (Intel Xeon 6975P-C).", "PBEsol relaxation of an element's crystal in our DFT code (2 atoms): 53 s on 8 vCPUs (Intel Xeon Platinum 8488C).", "RPBE relaxation of an element's crystal in our DFT code (2 atoms): 24 s on 8 vCPUs (AMD EPYC 9755).", "searches for lower electronic states, and single points in r²SCAN, PBEsol and RPBE, in our DFT code, 2 runs (100 atoms): 58 to 59 s each on one H200."]}